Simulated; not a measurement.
{"formula": "Na3Zn2SbO6", "space_group": "C2/m", "property": "effective masses", "method": {"name": "r²SCAN without spin–orbit coupling or phonons, as the bare bands' conductivity masses, averaged over each edge's carriers at 300 K", "program": "The DFT code and BoltzTraP2 26.3.1", "known_error": "We have no test on bands as narrow as its holes', whose masses depend strongly on the functional, and whose real carriers often hop as small polarons, while in our tests the electrons' masses of 12 semiconductors were 8% off HSE06's."}, "notes": ["A carrier's mass is the harmonic mean over directions.", "The distance to the next band is the least at one k-point, among the states within 0.1 eV of the edge.", "Coordinates of k are in the reciprocal axes of the conventional cell.", "The remaining notes are on the crystal's structure and ground state.", "The gap in r²SCAN is typically 20 to 30% too narrow, by our tests."], "values": {"electron_mass_mₑ": 0.35, "electron_masses_by_direction_mₑ": {"along a": 0.33, "along b": 0.33, "normal to the ab plane": 0.4}, "electron_density_of_states_mass_mₑ": 0.34, "effective_density_of_conduction_states_at_300_K_per_cm3": 5.1e+18, "conduction_bottom_at": "Γ", "distance_to_the_next_conduction_band_eV": 3.82, "hole_mass_mₑ": 3.4, "hole_masses_by_direction_mₑ": {"along b": 2.3, "along a": 2.4, "normal to the ab plane": 43}, "hole_density_of_states_mass_mₑ": 9.7, "effective_density_of_valence_states_at_300_K_per_cm3": 7.6e+20, "valence_top_at": "near k = (0.33, 1, −0.29)", "distance_to_the_next_valence_band_eV": 0.0}, "structure": {"cell": {"a": 5.364, "b": 9.272, "c": 5.64, "beta": 108.56}, "sites": [["Na", "2a", 0, 0, 0], ["Na", "4g", 0, 0.3257, 0], ["Zn", "4h", 0, 0.166, 0.5], ["Sb", "2d", 0, 0.5, 0.5], ["O", "4i", 0.2559, 0, 0.706], ["O", "8j", 0.2255, 0.343, 0.7072]], "relaxed_in": "r²SCAN", "starting_structure": "a calculated one, made by putting other elements into a structure from the Materials Project or the Crystallography Open Database and relaxing it with the learned potential PET-OMat"}, "ground_state": {"method": "r²SCAN", "program": "dft", "energy_above_hull_meV_per_atom": 0, "magnetic_order": "none"}, "run_times": {"this_property": ["r²SCAN single point with band energies, 5 runs (12 atoms, 84 k-points): from 8 s to 22 s (both of those: bands at 320 k-points) on 16 vCPUs (Intel Xeon), summing to 58 s.", "r²SCAN single point with band energies (12 atoms, 84 k-points, bands at 1 k-point): 8 s on 4 vCPUs (Intel Xeon).", "BoltzTraP2, band interpolation and Boltzmann transport (12 atoms, 4 bands, 630 irreducible k-points): 9 s on 4 vCPUs (Intel Xeon).", "Together these used 17 vCPU-minutes."]}}